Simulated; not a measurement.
{"material": "amorphous Mo₅₈N₂₄Si₁₂B₆", "nominal_atomic_percent": {"B": 6.0, "Mo": 58.0, "N": 24.0, "Si": 12.0}, "how_its_cells_were_made": "The learned potential PET-MAD-S 1.6 cooled 6 melts of about 100 atoms (starting temperature 3400 to 3700 K) at 94 to 100 K/ps, with its pressure corrected to DFT's, to 45% of their starting temperature, and then to 300 K in a few ps. VASP, in r²SCAN at one k-point, without spin, then relaxed each glass's atoms and volume at 0 K. Springs keep nitrogen atoms from pairing while a cell is hot, so a real melt might lose that nitrogen as gas. So fast a quench leaves more disorder than a real glass has, and the composition may really crystallise or unmix. A quench can leave far fewer Si–N bonds than a sputtered film has.", "cell": "Number 3 of 6. One cell's values scatter about the glass's.", "atoms_in_the_cell": {"B": 6, "Mo": 58, "N": 24, "Si": 12}, "structure": {"method": "A learned potential's quench, relaxed in r²SCAN by VASP.", "cubic_cell_side_angstrom": 10.838, "positions_angstrom": {"B": [[6.67, 8.42, 1.93], [5.41, 1.29, 4.2], [10.22, 10.31, 8.75], [3.47, 8.2, 8.14], [2.37, 10.53, 5.36], [6.09, 7.87, 5.86]], "Mo": [[4.77, 7.29, 10.31], [10.81, 3.02, 0.07], [3.38, 0.48, 3.27], [10.02, 8.72, 10.3], [9.12, 5.62, 6.62], [3.88, 4.7, 3.58], [4.82, 6.71, 7.24], [10.21, 1.8, 8.56], [7.0, 1.49, 0.78], [4.27, 8.48, 2.13], [7.91, 10.64, 9.24], [7.32, 8.73, 4.19], [2.43, 8.22, 6.09], [0.35, 4.52, 8.09], [1.77, 8.33, 0.63], [1.08, 1.34, 4.22], [9.96, 7.25, 4.66], [1.09, 3.92, 3.13], [7.39, 7.04, 7.89], [2.42, 2.59, 9.26], [8.46, 9.76, 1.56], [2.72, 5.88, 1.5], [6.58, 3.38, 4.03], [3.65, 2.56, 5.03], [5.45, 1.72, 6.5], [8.72, 5.25, 9.55], [1.58, 2.57, 6.6], [1.66, 6.45, 4.09], [1.27, 0.21, 9.88], [9.53, 8.53, 7.31], [7.44, 7.46, 10.73], [1.58, 9.21, 3.6], [4.51, 0.91, 10.22], [9.95, 10.06, 4.02], [5.65, 6.41, 2.43], [9.22, 4.48, 3.8], [6.88, 4.54, 0.74], [7.0, 6.02, 5.04], [8.34, 6.88, 2.46], [3.3, 10.73, 7.61], [4.48, 9.62, 5.12], [4.31, 3.73, 7.94], [7.85, 2.71, 9.35], [2.09, 2.13, 1.18], [0.57, 10.82, 6.71], [10.73, 5.55, 1.21], [5.91, 10.58, 2.63], [4.84, 2.49, 2.25], [7.6, 0.92, 4.54], [7.15, 3.94, 7.19], [7.0, 10.0, 6.41], [2.24, 6.38, 9.05], [5.56, 9.18, 8.67], [1.23, 8.81, 8.42], [0.42, 10.78, 1.67], [9.79, 2.62, 5.94], [9.51, 1.76, 2.38], [2.66, 5.24, 6.27]], "N": [[10.07, 3.77, 2.05], [6.5, 1.23, 9.71], [6.83, 3.0, 2.01], [10.24, 0.74, 5.24], [7.59, 9.06, 8.05], [8.92, 8.95, 5.39], [3.45, 5.67, 10.42], [4.68, 4.73, 1.62], [10.67, 4.89, 10.08], [7.38, 5.19, 3.19], [7.8, 0.62, 2.45], [4.24, 1.71, 8.37], [2.77, 2.65, 3.09], [8.63, 2.61, 4.2], [1.68, 1.16, 8.05], [1.58, 4.24, 1.16], [9.2, 3.81, 7.95], [5.16, 10.48, 6.88], [2.43, 4.53, 8.28], [0.81, 7.51, 9.87], [8.5, 5.85, 0.68], [8.94, 7.37, 9.31], [2.43, 7.64, 2.52], [3.78, 2.71, 0.14]], "Si": [[3.38, 9.46, 9.85], [10.46, 8.2, 2.09], [0.3, 4.76, 5.4], [7.95, 1.39, 7.12], [4.47, 4.28, 10.65], [5.98, 9.61, 0.26], [5.1, 4.52, 5.77], [9.62, 0.72, 10.77], [4.39, 7.05, 4.66], [0.53, 6.77, 6.87], [2.92, 10.49, 1.06], [6.08, 5.15, 9.13]]}}, "density": {"method": "The volume that VASP's r²SCAN gave after the learned potential's quench.", "known_error": "Against 31 measured amorphous metals it was 3% high on average, and its root-mean-square error in a change was 9%.", "g_per_cm3": 8.22}, "resistivity": {"method": "Calculated by the Kubo–Greenwood formula, in r²SCAN without spin, by our plane-wave PAW DFT code, at 500 eV on a shifted 3×3×3 mesh. The formula's delta function is broadened to a half-width of 0.1 eV at 1/e of its height. The conductivity is averaged over the axes. The structure is VASP's relaxed one, with no thermal motion, so the temperature enters only by the Fermi function. Spin–orbit coupling, localisation beyond the cell, and a real sample's impurities, voids and surfaces are left out.", "known_error": "It narrowly missed our bar on 93 measured amorphous metals with under 40% of Mn, Fe and Co. It was about 10% low on average, and the root-mean-square error of the logarithm was 26% (32% among films), against 53% for one constant. By a split made afterwards, the 71 that are based on transition metals give 21% against 28%, with 83% of clearly different pairs in the right order, where our bar is 85%. All ten that measure over 300 µΩ cm came out at 0.4 to 0.7 of that. Only one of the 93 held nitrogen, and none was a boride or phosphide of an early transition metal.", "cautions": ["Some of these results are doubtful; see the notes after them."], "at_300_k_microohm_cm": 221.0, "at_other_broadenings_microohm_cm": {"0.05 eV": 242.0, "0.2 eV": 196.0, "0.4 eV": 174.0}, "notes_on_the_results": {"cautions": ["In this cell, the program found no broadening at which the conductivity is level at 300 K.", "The ten checked alloys that were calculated at over 200 µΩ cm came out at 0.5 to 1.4 of their measured values, and mostly too low."]}}, "density_of_states": {"method": "Our sums over the same levels, in r²SCAN without spin, by our plane-wave PAW DFT code, each broadened by exp(−x²/s²) with s = 0.15 eV, and counting both spins.", "known_error": "It wasn't checked against measurements. A measured Sommerfeld coefficient is larger than the bare one, by the electrons' coupling to vibrations and spins.", "at_the_fermi_level_per_ev_and_atom": 0.46}, "run_times": ["r²SCAN ground state and Kubo–Greenwood sums in our DFT code (100 atoms): 191 s on 16 vCPUs (AMD EPYC)."]}